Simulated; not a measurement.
{"formula": "Ba6SbP3", "space_group": "P2_1/m", "property": "phonon spectrum", "method": {"name": "harmonic phonons by finite displacements in r²SCAN+rVV10", "program": "The DFT code for the forces and phonopy 4.13 for the interpolation, with our own scripts for the force constants and sums", "known_error": "In our tests of r²SCAN on insulators without moments, the highest optical frequency at Γ, without any longitudinal shift, was typically 1.3% from the measured one (91 crystals) and the entropy at 298 K 1.2% (62), with nine in ten within about 6 and 4%, but one soft polar mode was 30% too low."}, "notes": ["The force constants are from frozen waves at 8 distinct wavevectors, on a superlattice that is at least 9 Å across.", "The LO–TO splitting is from Born charges and ε∞ found by perturbation theory with r²SCAN.", "The optical frequencies at Γ are without the shift of the longitudinal modes.", "On a superlattice under 10 Å across the displacements may be off by 5% or more, since it has few of the long waves on which they rest.", "The sums over the modes are given whether or not the crystal survives to each temperature, and leave out anharmonicity and thermal expansion.", "An instability between the calculated wavevectors could be missed, as could a weak one to a uniform strain.", "The Debye temperature is that of a Debye spectrum with the same mean frequency, and can lie far from the usual one, which rests on the sound waves.", "The dispersion's lines are in the reciprocal axes of the conventional cell, and run from Γ up to the wave that doubles the primitive cell. A point with * is interpolated, which is least sure for the lowest branches, and can make a real mode imaginary. At ζ = 0 the longitudinal modes have their shift for that direction. On a superlattice under 10 Å across, a low mode with * can be off by half or more, as one was in our test of HfVGe.", "Wavevectors q are in the reciprocal axes of the conventional cell.", "The values leave out spin–orbit coupling.", "The remaining notes are on the crystal's structure and ground state.", "Without spin–orbit coupling, a narrow gap in r²SCAN+rVV10 of a compound of Sb, Te, Hg or Tl can be too wide as well as too narrow."], "values": {"has_imaginary_modes": false, "highest_frequency_cm-1": 250, "optical_frequencies_at_gamma_cm-1": [30, 38, 40, 40, 42, 45, 45, 47, 51, 52, 55, 55, 58, 61, 66, 69, 69, 70, 70, 72, 72, 77, 78, 81, 84, 85, 86, 89, 89, 90, 91, 93, 97, 101, 102, 106, 108, 114, 114, 152, 163, 167, 169, 170, 171, 178, 184, 185, 192, 193, 195, 204, 206, 221, 228, 231, 244], "highest_longitudinal_frequency_at_gamma_cm-1": 247, "frequencies_at_zone_boundary_cm-1": {"q = (1/2, 0, 0)": [16, 17, 24, 26, 31, 34, 37, 41, 42, 46, 52, 52, 52, 56, 58, 59, 60, 61, 66, 67, 70, 70, 71, 72, 77, 77, 81, 84, 85, 86, 86, 89, 90, 92, 95, 97, 104, 107, 109, 113, 114, 116, 152, 163, 167, 170, 171, 174, 177, 186, 192, 193, 194, 198, 209, 211, 224, 234, 235, 248], "q = (0, 0, 1/2)": [16, 21, 22, 24, 34, 35, 35, 44, 45, 48, 50, 51, 53, 55, 57, 58, 61, 62, 66, 66, 68, 68, 70, 72, 74, 76, 80, 84, 84, 85, 88, 89, 91, 92, 98, 101, 106, 107, 109, 109, 112, 115, 156, 163, 164, 167, 170, 171, 180, 181, 192, 193, 195, 196, 210, 212, 228, 232, 243, 246], "q = (1/2, 0, 1/2)": [24, 25, 26, 29, 31, 34, 34, 39, 43, 46, 51, 51, 52, 55, 55, 58, 62, 63, 66, 67, 68, 68, 70, 70, 71, 71, 79, 81, 85, 86, 88, 89, 90, 91, 101, 102, 103, 109, 112, 114, 117, 118, 153, 163, 166, 167, 170, 171, 180, 187, 188, 192, 193, 199, 209, 215, 221, 230, 240, 250], "q = (1/2, 1/2, 1/2)": [35, 35, 52, 52, 54, 54, 55, 55, 58, 58, 62, 62, 65, 65, 69, 69, 71, 71, 73, 73, 78, 78, 81, 81, 82, 82, 88, 88, 91, 91, 94, 94, 97, 97, 101, 101, 102, 102, 107, 107, 110, 110, 145, 145, 162, 162, 164, 164, 183, 183, 187, 187, 196, 196, 212, 212, 223, 223, 228, 228], "q = (1/2, 1/2, 0)": [38, 38, 48, 48, 56, 56, 58, 58, 59, 59, 63, 63, 66, 66, 68, 68, 68, 68, 72, 72, 76, 76, 79, 79, 82, 82, 86, 86, 92, 92, 94, 94, 96, 96, 100, 100, 102, 102, 109, 109, 111, 111, 145, 145, 163, 163, 164, 164, 183, 183, 189, 189, 193, 193, 212, 212, 223, 223, 227, 227], "q = (0, 1/2, 1/2)": [39, 39, 48, 48, 55, 55, 57, 57, 58, 58, 62, 62, 65, 65, 68, 68, 70, 70, 72, 72, 77, 77, 81, 81, 83, 83, 88, 88, 90, 90, 90, 90, 97, 97, 101, 101, 105, 105, 108, 108, 110, 110, 145, 145, 162, 162, 164, 164, 185, 185, 187, 187, 195, 195, 213, 213, 221, 221, 228, 228], "q = (0, 1/2, 0)": [40, 40, 48, 48, 56, 56, 58, 58, 60, 60, 62, 62, 65, 65, 66, 66, 70, 70, 72, 72, 74, 74, 80, 80, 84, 84, 85, 85, 90, 90, 93, 93, 95, 95, 99, 99, 105, 105, 107, 107, 114, 114, 145, 145, 163, 163, 164, 164, 182, 182, 187, 187, 198, 198, 213, 213, 219, 219, 228, 228]}, "dispersion_cm-1": {"(ζ, 0, 0)": {"ζ = 0": [0, 0, 0, 30, 38, 40, 40, 43, 45, 45, 47, 51, 52, 55, 55, 58, 61, 67, 69, 69, 70, 70, 72, 72, 77, 78, 81, 84, 85, 86, 89, 89, 91, 92, 94, 97, 101, 102, 106, 113, 114, 118, 152, 163, 167, 170, 171, 171, 184, 185, 192, 193, 195, 195, 206, 218, 228, 229, 241, 244], "ζ = 1/4*": [9, 11, 21, 29, 31, 34, 38, 42, 43, 47, 49, 53, 57, 57, 57, 59, 59, 63, 67, 68, 69, 70, 71, 72, 74, 78, 80, 84, 85, 86, 88, 89, 90, 92, 94, 98, 102, 106, 108, 112, 114, 116, 152, 163, 167, 170, 171, 172, 181, 185, 191, 192, 193, 202, 203, 215, 226, 231, 238, 246], "ζ = 1/2": [16, 17, 24, 26, 31, 34, 37, 41, 42, 46, 52, 52, 52, 56, 58, 59, 60, 61, 66, 67, 70, 70, 71, 72, 77, 77, 81, 84, 85, 86, 86, 89, 90, 92, 95, 97, 104, 107, 109, 113, 114, 116, 152, 163, 167, 170, 171, 174, 177, 186, 192, 193, 194, 198, 209, 211, 224, 234, 235, 248]}, "(0, ζ, 0)": {"ζ = 0": [0, 0, 0, 30, 38, 40, 40, 43, 45, 45, 47, 51, 52, 55, 55, 58, 61, 66, 69, 69, 70, 70, 72, 72, 77, 78, 81, 84, 86, 89, 89, 90, 91, 93, 96, 97, 101, 102, 106, 108, 114, 114, 152, 163, 169, 169, 170, 178, 180, 184, 185, 193, 195, 204, 206, 221, 228, 231, 236, 244], "ζ = 1/4*": [30, 34, 40, 41, 46, 48, 49, 49, 51, 55, 57, 58, 61, 63, 64, 65, 66, 68, 69, 72, 74, 76, 76, 80, 81, 82, 83, 85, 89, 90, 90, 91, 94, 96, 98, 98, 101, 103, 105, 107, 109, 110, 148, 158, 169, 171, 173, 177, 181, 183, 186, 191, 192, 199, 206, 213, 219, 224, 231, 234], "ζ = 1/2": [40, 40, 48, 48, 56, 56, 58, 58, 60, 60, 62, 62, 65, 65, 66, 66, 70, 70, 72, 72, 74, 74, 80, 80, 84, 84, 85, 85, 90, 90, 93, 93, 95, 95, 99, 99, 105, 105, 107, 107, 114, 114, 145, 145, 163, 163, 164, 164, 182, 182, 187, 187, 198, 198, 213, 213, 219, 219, 228, 228]}, "(0, 0, ζ)": {"ζ = 0": [0, 0, 0, 30, 38, 40, 40, 43, 45, 45, 47, 51, 52, 55, 55, 58, 61, 67, 69, 69, 70, 70, 72, 72, 77, 78, 81, 84, 85, 86, 89, 89, 90, 91, 94, 97, 102, 106, 107, 109, 114, 114, 152, 163, 167, 170, 170, 171, 179, 184, 192, 193, 195, 199, 206, 217, 228, 229, 244, 245], "ζ = 1/4*": [9, 11, 22, 28, 32, 36, 37, 39, 46, 49, 49, 54, 55, 56, 57, 57, 61, 63, 66, 68, 69, 70, 71, 72, 73, 77, 81, 83, 85, 86, 87, 89, 89, 92, 97, 99, 105, 107, 108, 109, 113, 115, 153, 163, 167, 168, 170, 171, 179, 183, 192, 193, 195, 197, 208, 215, 229, 230, 243, 246], "ζ = 1/2": [16, 21, 22, 24, 34, 35, 35, 44, 45, 48, 50, 51, 53, 55, 57, 58, 61, 62, 66, 66, 68, 68, 70, 72, 74, 76, 80, 84, 84, 85, 88, 89, 91, 92, 98, 101, 106, 107, 109, 109, 112, 115, 156, 163, 164, 167, 170, 171, 180, 181, 192, 193, 195, 196, 210, 212, 228, 232, 243, 246]}}, "density_of_states": {"bin_width_cm-1": 20, "percent_of_modes": [1, 6, 14, 21, 18, 11, 0, 3, 8, 9, 4, 5, 1]}, "mean_frequency_cm-1": 109, "mean_frequency_by_element_cm-1": {"Ba": 78, "Sb": 83, "P": 179}, "debye_temperature_of_the_mean_frequency_K": 209, "widest_gap_cm-1": 26, "branch_groups": [{"branches": 42, "range_cm-1": [0, 118], "kinetic_energy_percent": {"Ba": 81, "Sb": 14}}, {"branches": 18, "range_cm-1": [144, 250], "kinetic_energy_percent": {"P": 89, "Ba": 10}}], "zero_point_energy_meV_per_atom": 20.3, "vibrational_free_energy_meV_per_atom": {"50 K": 19, "100 K": 11, "200 K": -19, "298 K": -60, "600 K": -231, "1000 K": -518}, "vibrational_entropy_J_per_K_mol_atoms": {"50 K": 8.8, "100 K": 20.4, "200 K": 35.6, "298 K": 45.1, "600 K": 62.3, "1000 K": 75.0}, "isochoric_heat_capacity_J_per_K_mol_atoms": {"50 K": 13.1, "100 K": 19.9, "200 K": 23.4, "298 K": 24.2, "600 K": 24.8, "1000 K": 24.9}, "isochoric_specific_heat_at_298_K_J_per_g_K": 0.233, "mean_on_site_force_constant_N_per_m": {"Ba": 59, "Sb": 54, "P": 63}, "rms_displacement_along_one_axis_at_298_K_Å": {"Ba": 0.127, "Sb": 0.121, "P": 0.131}, "rms_displacement_along_one_axis_at_0_K_Å": {"Ba": 0.043, "Sb": 0.044, "P": 0.06}, "rms_displacement_by_axis_at_298_K_Å": {"Ba": {"a": 0.13, "b": 0.126, "c": 0.125}, "Sb": {"a": 0.126, "b": 0.113, "c": 0.124}, "P": {"a": 0.137, "b": 0.128, "c": 0.131}}}, "structure": {"cell": {"a": 12.9, "b": 4.836, "c": 13.345, "beta": 107.23}, "sites": [["Ba", "2e", 0.0307, 0.25, 0.398], ["Ba", "2e", 0.103, 0.25, 0.9432], ["Ba", "2e", 0.3789, 0.25, 0.5447], ["Ba", "2e", 0.58, 0.25, 0.9104], ["Ba", "2e", 0.6998, 0.25, 0.242], ["Ba", "2e", 0.7778, 0.25, 0.7271], ["Sb", "2e", 0.4408, 0.25, 0.3008], ["P", "2e", 0.0466, 0.25, 0.1693], ["P", "2e", 0.3376, 0.25, 0.912], ["P", "2e", 0.816, 0.25, 0.4945]], "relaxed_in": "r²SCAN+rVV10", "starting_structure": "a calculated one from the Alexandria database"}, "ground_state": {"method": "r²SCAN+rVV10", "program": "dft", "energy_above_hull_meV_per_atom": 17, "magnetic_order": "none"}, "notes_on_the_results": {"notes": ["The zone's boundary is listed only where a wave doubles the cell. The softest mode there has 73% of its kinetic energy on Ba and 21% on Sb, and moves the atoms mostly along c."]}, "run_times": {"this_property": ["r²SCAN+rVV10 single point, 161 runs: from 16 s (20 atoms, 96 k-points) to 5.6 min (40 atoms, 48 k-points) on 16 vCPUs, summing to 3.2 h.", "r²SCAN DFPT permittivity and Born charges with their ground state (20 atoms, 48 k-points, 180-point k-mesh for the density and further k-points of its own for the field's response): 6.1 min on 16 vCPUs (AMD EPYC).", "phonopy, phonon spectrum and thermal properties from given force constants (20 atoms): 4 s on 4 vCPUs (AMD EPYC).", "phonopy, phonon density of states from given force constants (20 atoms): 2 s on 4 vCPUs (AMD EPYC).", "phonopy, phonon dispersion from given force constants (20 atoms): 2 s on 4 vCPUs (AMD EPYC).", "Together these used 53 vCPU-hours."]}}